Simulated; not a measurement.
{"formula": "InCl", "space_group": "P2_13", "property": "the gap in a hybrid that is tuned to an exact condition in this crystal", "method": {"name": "an optimally tuned hybrid, starting from the crystal as relaxed in r²SCAN", "program": "Our DFT code; Quantum ESPRESSO 7.5 and the patched development version 8.0dev_s227 for the tuning; Wannier90 4.0.3", "run_in": "an optimally tuned hybrid with r²SCAN's spin–orbit coupling", "in_general": "It is a PBE-based variant of Wing et al.'s hybrid (arXiv:2012.03278). Exact exchange has a share 1/ε∞ at long range. At short range it is tuned until removing an electron from a valence Wannier function costs its level's depth. Elements beyond Ni bring spin–orbit coupling. On 16 simple solids' measured cells, ours missed measured gaps by 0.13 eV on average, 0.4 at worst, allowing for omitted zero-point motion. Quantum ESPRESSO gives the energies, Wannier90 the function, pydefect the images' term and our DFT code the bands. Our own scripts find the share and the function's level and spread, and take spin–orbit coupling and off-mesh edges from a simpler hybrid.", "caveats": ["With r²SCAN's permittivity in place of a hybrid's, this version's gaps lay 0.1 eV under the published method's on average in 16 solids, and 0.3 eV under at most."]}, "notes": ["The crystal as relaxed in r²SCAN was calculated, with no atom moved, in a hybrid based on PBE whose share of exact exchange changes smoothly with the distance between electrons, from one value to another, and is half-way at 1.3 Å. That distance, set by a range parameter of 0.2 per bohr, is held fixed. Quantum ESPRESSO and Wannier90 tuned the share, and our DFT code gave the bands."], "caution": "Some of these results are doubtful; see the notes after them.", "values": {"band_gap_by_the_optimally_tuned_hybrid_in_eV": 3.35, "excess_of_the_least_direct_gap_over_the_band_gap_by_the_optimally_tuned_hybrid_in_eV": null, "tuned_share_of_exact_exchange_at_short_range_in_%": 43.1, "spread_of_the_Wannier_function_that_it's_tuned_on_in_Å²": 2.71}, "structure": {"cell": {"a": 12.358}, "sites": [["In", "4a", 0.0334, 0.0334, 0.0334], ["In", "4a", 0.4661, 0.4661, 0.4661], ["In", "12b", 0.0291, 0.7504, 0.7838], ["In", "12b", 0.0228, 0.7605, 0.2825], ["Cl", "4a", 0.2076, 0.2076, 0.2076], ["Cl", "4a", 0.8034, 0.8034, 0.8034], ["Cl", "12b", -0.0107, 0.305, 0.9416], ["Cl", "12b", 0.0179, 0.3071, 0.4394]], "relaxed_in": "r²SCAN", "starting_structure": "a measured one from the Crystallography Open Database"}, "notes_on_the_results": {"notes": ["At long range the share is 17.1%, the inverse of the electronic permittivity, which by perturbation theory in r²SCAN is 5.85.", "The share at short range was tuned on a Wannier function of the topmost isolated valence bands (4 per formula unit). Of the functions nearest to In, which make up 72% of the levels near the valence top, it had the highest mean level in a first trial. Its centre is at In, and its spread is 2.71 Å².", "In exact theory, taking an electron out of the highest filled level costs just that level's depth. A solid's bands are too spread out to show whether a hybrid obeys this, so it is asked of the function. In a cell of 64 atoms, with 0.28 eV added for the hole's periodic images, taking the electron out cost 0.25 eV more than the depth at a share of 27%, and 0.03 eV more than the depth at a share of 41%. A straight line through those gives the tuned share, 43.1%. An error of a tenth in the images' term would move that by 1.8 points.", "Band gap in the tuned hybrid, with r²SCAN's change from spin–orbit coupling: 3.35 eV. Without the coupling the band gap is 3.37 eV, direct, at a point near k = (0.28, 0.03, 0). Here k is in the reciprocal axes of the conventional cell.", "The hybrid's own run with the coupling didn't finish, so the change that the coupling makes is r²SCAN's. Where that change is large, the gap may be up to 0.2 eV too wide. Whether it is direct with the coupling isn't known."], "on_the_method": {"caveats": ["The hybrid's own run with the coupling didn't finish, so the change that the coupling makes is r²SCAN's. Where that change is large, the gap may be up to 0.2 eV too wide."]}}, "run_times": {"this_calculation": ["Our DFT code, r²SCAN DFPT permittivity and Born charges with their ground state (64 atoms, 3×3×3 k-mesh, further k-points of its own for the field's response): 1.8 min on 16 vCPUs (AMD EPYC).", "pydefect, image-charge correction: 2 s on 4 vCPUs (AMD EPYC).", "Our DFT code, PBE-based global hybrid single point with band energies (64 atoms, 4 k-points, bands at 3 k-points): 39 min on 32 vCPUs (Intel Xeon).", "Our DFT code, range-separated hybrid single point (64 atoms, 4 k-points): 6.2 min on 32 vCPUs (Intel Xeon).", "Our DFT code, r²SCAN+SOC single point with band energies (64 atoms, 4 k-points, with a search for the band edges over many further k-points): 90 s on 16 vCPUs (AMD EPYC).", "Our DFT code, check of an input that wasn't run, unfinished: 19 s on 32 vCPUs (AMD EPYC)."]}}